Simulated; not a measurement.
{"formula": "IrPtGe6S2", "space_group": "P-1", "property": "orbital make-up of the electronic states", "method": {"name": "r²SCAN, with Löwdin's projections of the states", "program": "our DFT code", "known_error": "In our tests on 61 crystals, our DFT code and VASP agreed within 0.05 eV on a centre and 1 point on a share nine times in ten, but another choice of orbitals often changes a share by 10 to 60% of itself, and typically moves a centre by 0.1 eV, or by 0.3 for an early metal's d and 0.7 for a metal's p."}, "notes": ["Our DFT code projects the states on free atoms' orbitals, made orthogonal by Löwdin's method, and our own script averages over energy, so counts and shares are approximate.", "A shell's centre is the mean energy of the middle 80% of its filled states, over all its element's atoms, and its marks are the means around their 10% and 90% points. Its count includes its share of the bonds, so a formally empty shell has one too.", "Energies are from the Fermi level, and states are counted down to −12 eV, or −17 for Ge 4s, Ge 4p and S 3p. A shell may have gaps between its marks, so its centre is a mean and needn't be a level. Weight in a distant band can pull a mark far out, and the centre too.", "Densities of states are of both spins, and are converged to about 5%, except beside narrow peaks and in dips. Those at the Fermi level are averaged over about 0.1 eV, so beside a steep edge they take in its tail.", "The rest of the states lies in shells that aren't named, such as most elements' outer s, or in no orbital, as between the atoms. Most metals' empty p shells aren't projected on, so their neighbours' counts and shares take in part of that weight.", "These states are calculated without spin–orbit coupling, which would split Ir 5d and Pt 5d."], "structure": {"cell": {"a": 6.262, "b": 6.303, "c": 6.353, "alpha": 114.08, "beta": 119.24, "gamma": 90.52}, "sites": [["Ir", "1a", 0, 0, 0], ["Pt", "1e", 0.5, 0.5, 0], ["Ge", "2i", 0.1762, 0.6748, 0.093], ["Ge", "2i", 0.1841, 0.2906, 0.4863], ["Ge", "2i", 0.3924, 0.1583, 0.0632], ["S", "2i", 0.2315, 0.6909, 0.4975]], "relaxed_in": "r²SCAN", "starting_structure": "a calculated one from the Alexandria database"}, "values": {"filled_shells": {"Ir 5d": {"electrons_per_atom": 8.1, "centre_eV": -3.15, "lower_mark_eV": -5.7, "upper_mark_eV": -1.6}, "Pt 5d": {"electrons_per_atom": 8.9, "centre_eV": -4.04, "lower_mark_eV": -6.1, "upper_mark_eV": -2.6}, "Ge 4s": {"electrons_per_atom": 1.6, "centre_eV": -8.19, "lower_mark_eV": -11.4, "upper_mark_eV": -2.6}, "Ge 4p": {"electrons_per_atom": 2.4, "centre_eV": -3.75, "lower_mark_eV": -9.5, "upper_mark_eV": -0.7}, "S 3p": {"electrons_per_atom": 4.4, "centre_eV": -4.24, "lower_mark_eV": -8.9, "upper_mark_eV": -1.5}}, "states_at_the_fermi_level_per_eV_per_atom": 0.31, "mean_states_per_eV_per_atom_in_ranges_from_the_fermi_level": {"−1.5 to 0 eV": 0.4, "−0.3 to 0 eV": 0.28, "0 to 0.3 eV": 0.26, "0 to 1.5 eV": 0.16}, "shares_at_the_fermi_level_percent": {"Ge 4p": 66, "S 3p": 14, "Ir 5d": 7, "Ge 4s": 6, "Pt 5d": 3, "the rest": 6}, "states_at_the_fermi_level_per_eV_per_atom_of_its_element": {"Ir 5d": 0.2, "Pt 5d": 0.084, "Ge 4s": 0.03, "Ge 4p": 0.34, "S 3p": 0.21}}, "ground_state": {"method": "r²SCAN", "program": "our DFT code", "energy_above_hull_meV_per_atom": 123, "magnetic_order": "none"}, "notes_on_the_results": {"notes": ["Within 1.5 eV of the Fermi level the density of states, per eV and atom and averaged over about 0.1 eV, is highest (0.51) at −0.80 eV. Within 1.5 eV of the Fermi level it is lowest (0.045) at +0.60 eV."]}, "run_times": {"this_property": ["Our DFT code, r²SCAN single point with density of states (10 atoms, 7×7×7 k-mesh, 2,184-point k-mesh for the density of states): 81 s on 16 vCPUs (AMD EPYC)."]}}